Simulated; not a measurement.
{"formula": "Ba2Al6O11", "space_group": "Pnnm", "property": "barrier to an ion's migration", "of": {"ion": "O", "charge": -2, "mechanism": "vacancy", "path": "the easiest"}, "method": {"name": "r²SCAN in a supercell, on paths from nudged elastic bands in the learned potential PET-MAD", "program": "The DFT code, with UPET 0.3.1 and ASE 3.30 for the paths", "known_error": "For doubly charged ions in crystals without moments we have compared only four barriers with measurements, which plain r²SCAN missed by 0.1 to 0.3 eV, three of them too low."}, "notes": ["The barrier is the least energy, above the lowest form of one isolated vacancy, at which the hops that were found join into an endless path. The energy to make the vacancy, its binding to other defects, and zero-point motion are left out.", "The supercell has 152 atoms and repeats every 9.8 Å, with the crystal's lattice held. The vacancy is made by removing O²⁻, against a uniform background charge, so no polaron goes with it.", "The potential's own figures and the hops' lengths come from structures that the learned potential PET-MAD relaxed and DFT didn't. The potential was trained on r²SCAN, and has no notion of charge.", "Within one search, any second potential only recalculates the energies, with no atom moved, and its figures aren't given here.", "An element's sites are numbered in the order in which the structure lists them.", "The search follows a limited number of forms and hops, and can miss a lower path.", "Fixed settings of the search for hops, unless a run says otherwise: BFGS relaxes the defect's forms to 0.015 eV/Å or for 150 steps, whichever comes first. Each hop is first relaxed halfway along, in up to 5 of the roomiest ways past the atoms in between. Only hops that may bear on a barrier, and a few more, get a band, by one of those ways. Another way gets one only if its middle lies below that band's top, so a lower way can be missed. A band starts with 5 to 9 images between its ends, and has springs of 1 eV/Å² and the improved tangent. FIRE moves it to 0.3 eV/Å or for 25 steps, and then, with its top image climbing and looser limits for the others, to 0.04 eV/Å or for 80 steps. A band that passes a resting place is split there. A top image that hasn't settled is then moved on its own, by BFGS. A hop is given up if its ends relax to other places, if over 0.12 eV/Å is left on its top image, or if an atom jumps over 2.2 Å between images. In a larger cell BFGS relaxes each form and saddle to 0.01 eV/Å or for 110 steps, with a saddle kept from moving along its unstable mode, or along its band if none is found. It counts as lost there if its fastest atom's distance to one of its 4 nearest neighbours changes by over 0.3 Å. Any band still running 120 minutes into the search is stopped, and so is any relaxation at 180 minutes.", "Fixed settings of the denser bands in PET-MAD: up to 12 hops that still have no saddle, and may decide the easiest path or the barrier that was asked for, get such bands from two starts, and keep the lower. Those have 7 to 35 images between their ends, whatever number the run has set, and springs of 5 eV/Å². FIRE moves them whole for up to 250 steps, and only then do their top images climb, by BFGS. They are given up 220 minutes into the search, and in this potential the search's other two limits on time are 180 minutes longer than usual.", "Fixed settings of DFT's correction of a hop: it takes up to 10 quasi-Newton steps, which start from the potential's force constants and move no atom over 0.2 Å. They end once the next is predicted to change the energy by under 0.02 eV, or 0.06 after the last that is allowed, and that change is added. A saddle whose first forces reach 0.15 eV/Å (rms) is also tested by a step off it, if any step is left.", "The remaining notes are on the crystal's structure and ground state.", "The gap in r²SCAN is typically 20 to 30% too narrow, by our tests."], "caution": "Some of these results are doubtful; see the notes after them.", "structure": {"cell": {"a": 4.923, "b": 22.766, "c": 8.483}, "sites": [["Ba", "4g", 0.0305, 0.1558, 0], ["Ba", "4g", 0.3936, 0.6386, 0], ["Al", "2a", 0, 0, 0], ["Al", "2c", 0, 0.5, 0], ["Al", "4e", 0, 0, 0.3327], ["Al", "8h", 0.011, 0.4274, 0.3194], ["Al", "8h", 0.1129, 0.2869, 0.2039], ["O", "4g", 0.0649, 0.2953, 0], ["O", "4g", 0.3274, 0.4579, 0], ["O", "4g", 0.3338, 0.0565, 0], ["O", "8h", 0.011, 0.3501, 0.3058], ["O", "8h", 0.0365, 0.7792, 0.2644], ["O", "8h", 0.1519, 0.9538, 0.1626], ["O", "8h", 0.1763, 0.5461, 0.1601]], "relaxed_in": "r²SCAN", "starting_structure": "a guess, made by putting other elements into another crystal's structure, and relaxing or resizing it with learned potentials"}, "values": {"barrier_eV": 1.41, "path_crosses_the_crystal": "along a", "hops_calculated_in_DFT": [{"between": "the split form on O7/O7 and O7", "length_Å": 1.39, "saddle_above_the_lowest_form_eV": 1.14}, {"between": "O2 and O2", "length_Å": 2.56, "direction": "in the ab plane", "saddle_above_the_lowest_form_eV": 1.29}, {"between": "O2 and O7", "length_Å": 2.83, "saddle_above_the_lowest_form_eV": 1.41}, {"between": "O6 and O6", "length_Å": 2.76, "direction": "along c", "saddle_above_the_lowest_form_eV": 1.99}, {"between": "O2 and O6", "length_Å": 2.87, "direction": "along c", "saddle_above_the_lowest_form_eV": 2.16}, {"between": "O2 and O7", "length_Å": 2.54, "saddle_above_the_lowest_form_eV": 2.37}], "energy_above_the_lowest_form_eV": {"O2": 0.0, "O3": 0.49, "the split form on O7/O7": 0.84, "O7": 1.13, "O6": 1.76, "O4": 1.8, "O5": 2.36, "O1": 2.71}, "neighbours_of_the_moving_ion": {"at_the_limiting_saddle": "2 Al at 1.81 to 1.92 Å, 1 more Al at 2.62 Å and 1 Ba at 2.66 Å", "nearest_other_atom_there": "O at 2.42 Å", "nearest_Al_there_had_they_not_moved": "1.77 to 1.93 Å", "nearest_Al_when_it_is_on_its_lattice_site": "3 at 1.74 to 1.92 Å"}, "by_the_learned_potential_alone": {"barrier_without_size_correction_eV": null, "energies_along_the_limiting_hop_without_size_correction_eV": [0.0, 0.29, 0.6, 0.9, 1.15, 1.49, 1.09], "limiting_hop_bows_by_Å": 0.5}}, "ground_state": {"method": "r²SCAN", "program": "dft", "energy_above_hull_meV_per_atom": 0, "magnetic_order": "none"}, "notes_on_the_results": {"notes": ["As the potential relaxes it in this supercell, without DFT, the vacancy is lowest at O2. It is 0.51 eV higher at O5, 0.66 eV higher at O1, 0.66 eV higher at O3 and 0.68 eV higher at O4. As DFT relaxed O5, an atom moved 1.1 Å, so its energy may be another form's. As DFT relaxed O4, an atom moved 1.1 Å, so its energy may be another form's.", "The potential, which knows no charge, moves atoms of another element by over 0.7 Å, so DFT also started the charged vacancy without that move. From both starts DFT left those atoms in the same places, to within 0.6 Å, though these needn't be where the potential put them.", "The barrier isn't corrected for the strain between the defect and its periodic copies, which is often worth 0.1 eV. The potential's correction, from a cell of 304 atoms (9.8 Å), wasn't applied, since the potential misses r²SCAN's energy for a form or saddle here by over 0.2 eV. The potential's own barrier is about the same in both cells, at 1.49 and 1.50 eV.", "On the potential's vacancy and saddle, r²SCAN found forces of 0.17 eV/Å (rms). Relaxing them in r²SCAN moved atoms by up to 0.14 Å. That took 1 step for the vacancy and 2 steps for the saddle.", "Of 50 candidate hops, the potential has a finished band for 22. The search dropped 2 of the 50 beforehand, for lying over about 8 eV halfway or for sliding to another resting place. With no correction for the cell's size, it has the limiting hop's top at 1.49 eV. The lowest hops that this calculation left to the potential are one from O7 to O6, of 2.72 Å along ⟨212⟩, with its top at 1.88 eV; one from the split form on O7/O7 to O4, in which 2 atoms move together, by 2.82 and 1.39 Å, at 2.79 eV; one from O7 to O6, of 2.78 Å in the ac plane, at 3.02 eV. Those with no finished band include one from O3 to O6, of 2.77 Å, whose roughly relaxed middle lies at 2.88 eV.", "No barrier is given for all three directions, since DFT didn't settle the saddle in 10 steps from the learned potential's structure.", "The potential's own barrier has no value, since the vacancy's forms shift against each other by 0.33 eV between supercells of 152 and 304 atoms. Taken as they stand, its energies give 1.49 eV in this supercell."]}, "run_times": {"this_property": ["The learned potential PET-MAD, relaxations and nudged elastic bands for a vacancy's hops, then single points of the smaller cell in PET-OMat (151 atoms, at least 22 paths, minima and saddles relaxed again with 303 atoms): 99 min on 16 vCPUs (AMD EPYC).", "The learned potential PET-MAD, finite-difference Hessian to precondition DFT's steps, 15 runs (151 atoms): 2.6 to 5.2 min each on 4 vCPUs, summing to 68 min.", "r²SCAN single point, 73 runs (151 atoms, 1 k-point, charged cell): 14 to 55 s each on 16 vCPUs (Intel Xeon), summing to 36 min.", "Together these used 40 vCPU-hours."]}}